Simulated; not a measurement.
{"formula": "Y3SnN", "space_group": "Pm-3m", "property": "electric field gradients and quadrupole couplings", "method": {"name": "r²SCAN", "program": "dft", "known_error": "In our tests on 74 crystals, 83 quadrupole couplings of various elements lay typically 10% from the measured ones, and within 25% four times in five, though small ones can be far off."}, "notes": ["The gradients are for atoms at rest. Vzz is the tensor's principal value of largest size.", "Spin–orbit coupling is left out, which can move the gradients at and beside Sn. In our tests it moved some heavy elements' by next to nothing, and Bi's in Bi₂Se₃ by over half."], "structure": {"cell": {"a": 4.791}, "sites": [["Y", "3c", 0, 0.5, 0.5], ["Sn", "1a", 0, 0, 0], ["N", "1b", 0.5, 0.5, 0.5]], "relaxed_in": "r²SCAN", "starting_structure": "a calculated one from the Alexandria database"}, "values": {"sites": {"Y": {"Vzz_1e21_V_per_m2": -17.2, "asymmetry": 0.0, "Vzz_axis": "along ⟨100⟩ (towards a neighbouring N)"}, "Sn": {"Vzz_1e21_V_per_m2": 0.0}, "N": {"Vzz_1e21_V_per_m2": 0.0}}}, "ground_state": {"method": "r²SCAN", "program": "dft", "energy_above_hull_meV_per_atom": 44, "magnetic_order": "none"}, "notes_on_the_results": {"notes": ["Among the atoms of Y, Vzz lies along 3 different directions."]}, "run_times": {"this_property": ["r²SCAN single point with electric field gradients, 2 runs (5 atoms): 8 s (13×13×13 k-mesh) and 12 s (3,456 k-points) on 4 vCPUs (AMD EPYC)."]}}